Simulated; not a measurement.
{"step": "CH3CH2I* → CH2CH2I* + H*", "covered_by": "F*, 10 in the cell, or 9.9 a nm²", "face": "Rh(111)", "about": "Part of a network of reactions for the thermal atomic layer deposition of Rh on itself. The slab was cut from the crystal at rev-vdW-DF2's lattice (a = 3.811 Å), and is 6.6 Å thick, with its lowest 50% of atoms held. In rev-vdW-DF2's tests of this slab with Cl, CO and an adatom, a finer k-mesh than the energies' moved an energy of adsorption by up to 0.01 eV (0.6%), a wider cell (where the site was the same) by 0.04 eV (2.1%), and more held layers by 0.06 eV (3.0%), where the percentages are of those energies' mean size. The clean slab has no moment in rev-vdW-DF2, but r²SCAN+rVV10 has a magnetic state that is 3 meV an atom lower, which isn't used.", "method": "Plane-wave PAW DFT in our DFT code. rev-vdW-DF2 made the structures and vibrations, from starts that learned potentials proposed, and r²SCAN+rVV10, optB88-vdW and RPBE are single points on those structures. optB88-vdW is close kin to rev-vdW-DF2, so their agreement shows little. RPBE has no dispersion, so it binds large fragments too weakly, to the slab and to each other. A star marks what is adsorbed. Energies are electronic, with no zero-point energy unless they say so. PET-MAD ran with D3 dispersion. The slab is Rh64, with its lowest 32 atoms held, in a cell of 1.01 nm² by 25 Å, with a dipole correction. Its k-mesh is 2×2 shifted for structures and 3×3 shifted for energies, which are extrapolated from a Gaussian smearing of 0.2 eV. Each energy had a search for lower electronic states. rev-vdW-DF2's also tested for a magnet, and the other methods have spin only where it found one. In a bond or a structure the slab's atoms are marked (s) and the layer's (l), and z is from the slab's highest atom under the layer alone. Atoms count as bonded within 1.22 times the sum of their covalent radii plus 0.1 Å, and hollows of different stacking aren't told apart. Wavenumbers are with the slab held still, so by the reduced mass the stretch of a bond to one of its atoms is too low, by up to about half where that atom is much the lighter. The layer is held still too, so the stretch of a heavy atom's bond to one of its light atoms can be several times too low. The layer's copies are spectators, and whatever the equation names is added to them. Every structure has that same count, which stay whole on the slab but are arranged anew, and its energy is taken against the layer alone, as its own search arranged it, which needn't be the lowest way. What is added can squeeze the spectators into the rest of a small cell, which can cost more than on a wide face at this coverage. Only a metal atom that is added, bare or in a complex, may bond to spectators, and not if one of its ligands is their like. Any other bond to one counts as another species, and so as another step. Whether such a layer would form, or last at a process's temperature, isn't tested here. Each reactant and product is at its lowest found, in a cell of its own with the whole layer.", "the_layer_alone_in_rev-vdW-DF2": {"copies_by_their_bonds": {"F to 2 Rh": 4, "F to 1 Rh": 3, "F to 3 Rh": 3}}, "search": "The learned potential PET-MAD began 18 scans and 40 guesses with the bonds half made, tried tops in 64 further arrangements of the spectators, and refined the lowest. DFT tried 3 of its lowest paths, and a lower one may exist. Moves between sites, of the spectators too, are taken to be faster than the step.", "known_errors": ["Against 15 barriers of small molecules on Ru, Rh, Ir and NiAl, derived from measurements (three are those of functionals that match molecular beams, one of them RPBE), the mean absolute error was 0.41 eV (46% of the mean size) in rev-vdW-DF2, 0.50 (55%) in r²SCAN+rVV10, 0.35 (39%) in optB88-vdW and 0.16 (18%) in RPBE. On average rev-vdW-DF2 put the 7 from the gas 0.56 eV (77%) too low, the 5 splittings on the surface 0.29 eV (31%) too low and the 3 recombinations 0.28 eV (22%) too high. In rev-vdW-DF2, 29 differences between them of over 0.2 eV (0.87 on average) were 58% off, and 86% had the right sign. So rev-vdW-DF2 missed our pass mark (0.2 eV and 25%, with differences under 50% off and 85% right in sign). RPBE met it. Trends between faces are barely tested. No measured case had a halogen, a precursor or a large ligand, or was on Mo or a silicide.", "That check is of clean faces. Among spectators only two values were checked, water's binding among O on Ru and CO's barrier to burning among O on Rh (with 0.44 of a layer, against the measured 0.5), and the mean absolute error was 0.18 eV (20% of the mean size) in rev-vdW-DF2, 0.33 (37%) in r²SCAN+rVV10, 0.18 (21%) in optB88-vdW and 0.27 (30%) in RPBE. These are too few for a pass.", "A lower arrangement may exist. A fragment that is no step's reactant has seldom had such a start.", "Of 161 random states and tops on covered faces, a search twice as long from another seed found one lower by over 0.1 eV for 29 (18%), by 1.12 eV at most, and only a higher one for 25. It found one for 1 of the 2 that had none.", "In 14 random cases with no spin in the narrower cells, VASP's r²SCAN+rVV10 gave the saddles' heights over their two ends within 0.008 eV of this program's on average (1.0% of their mean size), and 0.04 eV at worst."], "outcome": "The top is a saddle that was converged on DFT's forces, with a negative curvature along its mode. DFT relaxations from its two sides gave the structures before and after it. Those could stop at 0.05 eV/Å, so either may be a shelf and no true minimum.", "top_above_the_reactants_eV": {"covered": {"rev-vdW-DF2": 1.0, "r²SCAN+rVV10": 1.0, "optB88-vdW": 1.05, "RPBE": 1.56, "range": "0.56 eV, 49% of their mean size (0.05 eV without RPBE)"}, "clean": {"rev-vdW-DF2": 0.19, "r²SCAN+rVV10": 0.21, "optB88-vdW": 0.2, "RPBE": 0.26}}, "top_above_the_free_molecule_eV": {"covered": {"rev-vdW-DF2": -0.69, "r²SCAN+rVV10": -0.89, "optB88-vdW": -0.68, "RPBE": 1.03, "range": "1.92 eV, 233% of their mean size (0.21 eV without RPBE)", "signs": "differ, but only by RPBE's"}, "clean": {"rev-vdW-DF2": -1.15, "r²SCAN+rVV10": -1.36, "optB88-vdW": -1.12, "RPBE": -0.06}}, "top_above_the_products_eV": {"covered": {"rev-vdW-DF2": 0.48, "r²SCAN+rVV10": 0.37, "optB88-vdW": 0.45, "RPBE": 0.57, "range": "0.20 eV, 43% of their mean size (0.11 eV without RPBE)"}}, "reaction_energy_eV": {"covered": {"rev-vdW-DF2": 0.52, "r²SCAN+rVV10": 0.63, "optB88-vdW": 0.59, "RPBE": 0.99, "range": "0.47 eV, 69% of their mean size (0.11 eV without RPBE)", "signs": "agree"}}, "rise_of_the_top_from_the_clean_face_eV": {"rev-vdW-DF2": 0.46, "r²SCAN+rVV10": 0.47, "optB88-vdW": 0.44, "RPBE": 1.09, "range": "0.65 eV, 106% of their mean size (0.03 eV without RPBE)", "signs": "agree"}, "rates": {"about": "By transition-state theory, at kT/h over the highest in free energy of the top and the two sides, with no tunnelling, diffusion or count of equivalent paths. Where two fragments meet, a constant is per site, and is to be multiplied by both coverages. The adsorbate's atoms vibrate harmonically on a rigid slab, with imaginary modes and those under 50 cm⁻¹ raised to that, which understates the entropy of what is loosely bound. They leave out the layer's own vibrations and the entropy of its arrangements.", "°C": [200, 300, 400], "forward": {"rev-vdW-DF2_zero_point_change_to_the_top_eV": -0.14, "rev-vdW-DF2_prefactor_over_the_top_at_300_°C_per_s": "4.1e+11", "log10_rate_constant_per_s": {"rev-vdW-DF2": [2.4, 4.0, 5.2], "r²SCAN+rVV10": [2.5, 4.1, 5.2], "optB88-vdW": [2.0, 3.6, 4.9], "RPBE": [-3.5, -0.8, 1.0], "range": [6.0, 4.9, 4.2], "range_without_RPBE": [0.5, 0.5, 0.3]}}, "backward": {"rev-vdW-DF2_zero_point_change_to_the_top_eV": 0.0, "rev-vdW-DF2_prefactor_over_the_top_at_300_°C_per_s": "9.0e+12", "log10_rate_constant_per_s": {"rev-vdW-DF2": [7.8, 8.7, 9.4], "r²SCAN+rVV10": [9.0, 9.8, 10.3], "optB88-vdW": [8.1, 9.0, 9.6], "RPBE": [6.9, 8.0, 8.8], "range": [2.1, 1.8, 1.5], "range_without_RPBE": [1.2, 1.1, 0.9]}}, "from_the_gas": {"about": "Of an ideal gas that is trapped at every collision, and then either leaves or takes this step, on 15 sites a nm². It assumes a free way to where the path begins, which may be a ready hole in the layer, so the real chance may be orders of magnitude lower.", "collisions_per_site_and_s_at_10_Pa": [6500.0, 5900.0, 5400.0], "log10_chance_per_collision_if_the_way_in_is_free": {"rev-vdW-DF2": [0.0, 0.0, -0.1], "r²SCAN+rVV10": [0.0, 0.0, 0.0], "optB88-vdW": [0.0, 0.0, -0.1], "RPBE": [-15.3, -13.5, -12.1], "range": [15.3, 13.5, 12.1], "range_without_RPBE": [0.0, 0.0, 0.1]}}}, "in_rev-vdW-DF2": {"apart": {"CH3CH2I*": "I to 3 Rh", "CH2CH2I*": "C to 1 Rh; I to 2 Rh", "H*": "H to 3 Rh"}, "along_the_path": {"before": {"eV_against_the_top_on_the_structures_mesh": -0.77, "parting_C1–H2_Å": 1.13, "bonded": "H to 1 Rh; I to 1 Rh"}, "top": {"eV_against_the_top_on_the_structures_mesh": 0.0, "parting_C1–H2_Å": 1.72, "bonded": "C to 1 Rh; H to 2 Rh; I to 1 Rh"}, "after": {"eV_against_the_top_on_the_structures_mesh": -0.15, "parting_C1–H2_Å": 2.27, "bonded": "C to 1 Rh; H to 3 Rh; I to 1 Rh"}}, "at_the_top": {"bonds_to_the_slab_Å": {"C1–Rh(s)": [2.23], "H2–Rh(s)": [1.63, 1.98], "I8–Rh(s)": [2.62]}, "own_bonds_Å": {"C1–H3": 1.09, "C1–H4": 1.1, "C1–C5": 1.49, "C5–H6": 1.09, "C5–H7": 1.1, "C5–I8": 2.18}, "bader_charge_e": 0.69, "bader_charges_e": {"C1": -0.13, "H2": 0.03, "H3": 0.15, "H4": 0.09, "C5": -0.15, "H6": 0.11, "H7": 0.07, "I8": 0.51}, "work_function_eV": {"the_layer_alone": 7.8, "with_it": 6.38}, "wavenumbers_cm-1": "718i 56 85 118 186 219 301 358 462 507 721 800 1004 1030 1090 1138 1232 1368 1382 1752 2958 2963 3040 3075", "to_the_nearest_spectators_Å": ["H3–F(l) 2.02", "H4–F(l) 2.28", "I8–F(l) 2.68"], "structure_Å": "C1 0.00 0.00 2.32; H2 1.16 -0.60 1.21; H3 -0.98 0.49 2.28; H4 0.78 0.73 2.60; C5 0.01 -1.16 3.27; H6 0.99 -1.62 3.42; H7 -0.44 -0.85 4.22; I8 -1.26 -2.82 2.65; Rh(s) -0.01 -0.29 0.11; Rh(s) 2.70 -0.31 -0.01; Rh(s) -1.33 -2.62 0.04; F(l) -1.83 2.27 1.81; F(l) 2.71 1.30 1.53; F(l) -2.31 -5.16 1.87"}}, "doubts": ["The barrier to getting through the layer from the gas has no estimate here, and may be what limits this step."], "run_times": ["a search for a fragment's layers with the learned potential PET-MAD (88 atoms): 1,709 s on 16 vCPUs (AMD EPYC).", "anneals by molecular dynamics, and relaxations with a learned potential, and not DFT (74 atoms): 104 s on one shared H100.", "relaxations with a learned potential, and not DFT (74 atoms): 1 s on one shared H100.", "rev-vdW-DF2 relaxation of a slab in our DFT code, 4 runs (74 atoms): 43 to 80 s each on 16 vCPUs (AMD EPYC).", "rev-vdW-DF2 single point on a slab in our DFT code, with a search for lower electronic states, 4 runs (74 to 82 atoms): 21 to 828 s each on 16 vCPUs (AMD EPYC, Intel Xeon).", "a search for a fragment's poses with the learned potential PET-MAD (72 atoms): 374 s on 16 vCPUs (AMD EPYC).", "a search for a step's saddles with the learned potential PET-MAD, 2 runs (72 to 82 atoms): 575 to 1,182 s each on 16 vCPUs (AMD EPYC, Intel Xeon).", "a search for a fragment's poses among spectators with the learned potential PET-MAD (82 atoms): 701 s on 16 vCPUs (Intel Xeon).", "rev-vdW-DF2 search for a saddle and its ends in our DFT code, with the learned potential PET-MAD choosing the steps (82 atoms): 1,151 s on 16 vCPUs (AMD EPYC).", "r²SCAN+rVV10 single point on a slab in our DFT code, with a search for lower electronic states, 2 runs (74 to 82 atoms): 184 to 402 s each on 16 vCPUs (Intel Xeon).", "optB88-vdW single point on a slab in our DFT code, with a search for lower electronic states, 2 runs (74 to 82 atoms): 104 to 218 s each on 16 vCPUs (Intel Xeon).", "RPBE single point on a slab in our DFT code, with a search for lower electronic states, 2 runs (74 to 82 atoms): 83 to 147 s each on 16 vCPUs (Intel Xeon).", "rev-vdW-DF2 force constants of an adsorbate by finite differences in our DFT code, 2 runs (82 atoms): 387 to 793 s each on 16 vCPUs (AMD EPYC, Intel Xeon)."]}